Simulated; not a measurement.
{"formula": "Er2OS2", "space_group": "P2_1/c", "property": "electronic permittivity and Born charges", "method": {"name": "HSE06 perturbation theory, with the ions held, on the structure from r²SCAN", "program": "our DFT code", "known_error": "In our tests of HSE06 on 19 crystals without moments, the electronic permittivity was typically 2% from the measured one, and at worst 35% too low, but no tested crystal had 4f in the core."}, "notes": ["The indices and the reflectance, at normal incidence, hold well below the gap and above the vibrations, and the polarisability is by Clausius and Mossotti's relation. A single permittivity is a mean over directions, and the single index and the reflectance follow from the mean electronic permittivity. The principal indices are listed lowest first, and the birefringence is their spread.", "Tensors have x along a and y in the plane of a and b, and a Born tensor is that of the atom at its site's listed position, with a row for each direction of the field. An element's sites are numbered in the structure's order.", "The structure's stability wasn't tested in HSE06.", "The remaining notes are on the crystal's structure and ground state.", "Er is calculated as trivalent, with its 4f electrons held in the core, so their moment and levels are left out. Its PAW file is pslibrary's, regenerated with an added f projector that was set by agreement with VASP.", "The gap in r²SCAN is usually too narrow, but the 4f levels that are left out, above all Pr's and Tb's, can really lie inside a wide gap, and make the real one narrower still."], "caution": "Some of these results are doubtful; see the notes after them.", "values": {"electronic_permittivity": 5.52, "refractive_index": 2.35, "principal_refractive_indices": [2.3, 2.368, 2.381], "birefringence": 0.08, "reflectance_below_the_gap": 0.162, "electronic_polarisability_Å3_per_formula_unit": 13.4, "electronic_permittivity_tensor": [[5.5, 0, -0.19], [0, 5.61, 0], [-0.19, 0, 5.46]], "born_charges_e": [{"site": "Er1", "mean": 3.92, "tensor": [[3.99, 0.13, -0.24], [0.09, 3.83, 0], [-0.12, 0.02, 3.94]]}, {"site": "Er2", "mean": 3.8, "tensor": [[3.73, -0.06, -0.09], [0.11, 4.06, -0.01], [-0.12, -0.11, 3.61]]}, {"site": "O", "mean": -2.87, "tensor": [[-2.95, 0.17, 0.07], [0.18, -2.88, 0.13], [-0.04, 0.11, -2.77]]}, {"site": "S1", "mean": -2.46, "tensor": [[-2.52, -0.18, 0.37], [-0.17, -2.4, -0.18], [0.28, -0.17, -2.47]]}, {"site": "S2", "mean": -2.39, "tensor": [[-2.25, -0.22, -0.1], [-0.12, -2.62, 0.18], [0, 0.34, -2.31]]}]}, "structure": {"cell": {"a": 8.181, "b": 6.801, "c": 6.789, "beta": 99.55}, "sites": [["Er", "4e", 0.0753, 0.1453, 0.3236], ["Er", "4e", 0.3608, 0.5534, 0.2501], ["O", "4e", 0.1164, 0.087, 0.6499], ["S", "4e", 0.1809, 0.6321, 0.5786], ["S", "4e", 0.4242, 0.2227, 0.4694]], "relaxed_in": "r²SCAN", "starting_structure": "a calculated one from the Materials Project"}, "ground_state": {"method": "r²SCAN", "program": "our DFT code", "energy_above_hull_meV_per_atom": 16, "magnetic_order_without_4f_moments": "none"}, "notes_on_the_results": {"notes": ["The field's k-mesh was a little too coarse. So HSE06's response is corrected by two thirds of the change that r²SCAN shows from that mesh to a converged one, since HSE06's electronic permittivity changed by about that share in our tests. Uncorrected, the mean electronic permittivity is 5.35."]}, "run_times": {"this_property": ["Our DFT code, HSE06 single point (20 atoms, 8 k-points): 40 s on 16 vCPUs (AMD EPYC).", "Our DFT code, HSE06 DFPT permittivity and Born charges with their ground state (20 atoms, 8 k-points): 8.6 min on 16 vCPUs (AMD EPYC).", "Our DFT code, r²SCAN DFPT permittivity and Born charges with their ground state, 2 runs (20 atoms): 44 s (8 k-points) and 3.1 min (30 k-points, 96-point k-mesh for the field's response in a reduced basis) on 16 vCPUs (AMD EPYC).", "Together these used 3.5 vCPU-hours."]}}